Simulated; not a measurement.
{"series": "Ions by the loss of Cl from SiHₙMeCl, in the gas", "what_changes": "the number of H ligands, n", "about": "These values are gathered from the members' own records, and the series may have further members that aren't given here. A pair of members is compared in the methods that have both. The methods disagree on it if two put it in opposite orders, each by more than any stated margin, and it's otherwise too close to tell if one is within that margin. Signs are counted likewise. A percentage is null where the mean size is within the margin. Agreement between methods doesn't show that they're right.", "quantities": [{"quantity": "the threshold at 0 K of dissociative attachment, with the electron on what is lost, in eV", "methods_and_checks": ["A threshold is the least energy that an electron has to bring for the parts at rest, with no barrier or resonance calculated, and a negative one means that the step gives out energy. Single points in PySCF, in a triple-zeta basis with diffuse functions (quadruple zeta for CCSD(T)), on ωB97X-D3(BJ) structures, with a shared spin–orbit shift and, unless the value is vertical, zero-point energy. A member may never have been made. Each ion has the lowest form that any start reached. Other isomers weren't searched for, and may lie lower. Thresholds of attachment aren't checked against measurements."], "members": [{"member": "e⁻ + SiMeCl → SiMe + Cl⁻", "ωB97M-V": 1.05, "PBE0-D3(BJ)": 0.97, "r²SCAN-D4": 0.94, "B2GP-PLYP-D3(BJ)": 0.97, "CCSD(T)": 0.98}, {"member": "e⁻ + SiHMeCl → SiHMe + Cl⁻", "ωB97M-V": 0.08, "PBE0-D3(BJ)": 0.42, "r²SCAN-D4": 0.52, "B2GP-PLYP-D3(BJ)": 0.27, "CCSD(T)": 0.17}, {"member": "e⁻ + SiH2MeCl → SiH2Me + Cl⁻", "ωB97M-V": 1.29, "PBE0-D3(BJ)": 1.18, "r²SCAN-D4": 1.12, "B2GP-PLYP-D3(BJ)": 1.23, "CCSD(T)": 1.25}], "agreement": {"margin": 0.05, "all methods": {"on_each_member's_sign": {"agree": 3, "disagree": 0}, "on_each_pair's_order": {"agree": 3, "disagree": 0}}, "PBE0-D3(BJ) against ωB97M-V": {"on_each_member's_sign": {"agree": 3, "disagree": 0}, "on_each_pair's_order": {"agree": 3, "disagree": 0}, "mean_difference": 0.05, "mean_absolute_difference_as_percent_of_the_mean_size": 21.9, "mean_absolute_difference_in_changes_between_members_as_percent_of_their_mean_size": 37.2}, "r²SCAN-D4 against ωB97M-V": {"on_each_member's_sign": {"agree": 3, "disagree": 0}, "on_each_pair's_order": {"agree": 3, "disagree": 0}, "mean_difference": 0.0533, "mean_absolute_difference_as_percent_of_the_mean_size": 29.8, "mean_absolute_difference_in_changes_between_members_as_percent_of_their_mean_size": 50.4}, "B2GP-PLYP-D3(BJ) against ωB97M-V": {"on_each_member's_sign": {"agree": 3, "disagree": 0}, "on_each_pair's_order": {"agree": 3, "disagree": 0}, "mean_difference": 0.0167, "mean_absolute_difference_as_percent_of_the_mean_size": 13.6, "mean_absolute_difference_in_changes_between_members_as_percent_of_their_mean_size": 22.3}, "CCSD(T) against ωB97M-V": {"on_each_member's_sign": {"agree": 3, "disagree": 0}, "on_each_pair's_order": {"agree": 3, "disagree": 0}, "mean_difference": -0.00667, "mean_absolute_difference_as_percent_of_the_mean_size": 8.3, "mean_absolute_difference_in_changes_between_members_as_percent_of_their_mean_size": 13.2}}}, {"quantity": "the threshold at 0 K of dissociative ionisation, in eV", "methods_and_checks": ["A threshold is the least energy that an electron has to bring for the parts at rest, with no barrier or resonance calculated, and a negative one means that the step gives out energy. Single points in PySCF, in a triple-zeta basis with diffuse functions (quadruple zeta for CCSD(T)), on ωB97X-D3(BJ) structures, with a shared spin–orbit shift and, unless the value is vertical, zero-point energy. A member may never have been made. Each ion has the lowest form that any start reached. Other isomers weren't searched for, and may lie lower. The check that follows covers only the members that are marked as within it. On 16 measured thresholds of dissociative ionisation (of halomethanes, three hydrides and three carbonyls), ωB97M-V is off by a mean of 0.25 eV (2.1%), which passes the limit of 3% that was set beforehand, as do its trends."], "members": [{"member": "e⁻ + SiMeCl → SiMe⁺ + Cl + 2 e⁻", "ωB97M-V": 11.43, "PBE0-D3(BJ)": 11.59, "r²SCAN-D4": 11.68, "B2GP-PLYP-D3(BJ)": 11.43, "CCSD(T)": 11.51}, {"member": "e⁻ + SiHMeCl → SiHMe⁺ + Cl + 2 e⁻", "ωB97M-V": 11.97, "PBE0-D3(BJ)": 12.1, "r²SCAN-D4": 12.17, "B2GP-PLYP-D3(BJ)": 11.97, "CCSD(T)": 12.07}, {"member": "e⁻ + SiH2MeCl → SiH2Me⁺ + Cl + 2 e⁻", "ωB97M-V": 12.08, "PBE0-D3(BJ)": 12.13, "r²SCAN-D4": 12.2, "B2GP-PLYP-D3(BJ)": 12.02, "CCSD(T)": 12.13}], "agreement": {"margin": 0.05, "all methods": {"on_each_member's_sign": {"agree": 3, "disagree": 0}, "on_each_pair's_order": {"agree": 2, "disagree": 0, "too_close_to_tell": 1}}, "PBE0-D3(BJ) against ωB97M-V": {"on_each_member's_sign": {"agree": 3, "disagree": 0}, "on_each_pair's_order": {"agree": 2, "disagree": 0, "too_close_to_tell": 1}, "mean_difference": 0.113, "mean_absolute_difference_as_percent_of_the_mean_size": 1.0, "mean_absolute_difference_in_changes_between_members_as_percent_of_their_mean_size": 16.9}, "r²SCAN-D4 against ωB97M-V": {"on_each_member's_sign": {"agree": 3, "disagree": 0}, "on_each_pair's_order": {"agree": 2, "disagree": 0, "too_close_to_tell": 1}, "mean_difference": 0.19, "mean_absolute_difference_as_percent_of_the_mean_size": 1.6, "mean_absolute_difference_in_changes_between_members_as_percent_of_their_mean_size": 20.0}, "B2GP-PLYP-D3(BJ) against ωB97M-V": {"on_each_member's_sign": {"agree": 3, "disagree": 0}, "on_each_pair's_order": {"agree": 2, "disagree": 0, "too_close_to_tell": 1}, "mean_difference": -0.02, "mean_absolute_difference_as_percent_of_the_mean_size": 0.2, "mean_absolute_difference_in_changes_between_members_as_percent_of_their_mean_size": 9.2}, "CCSD(T) against ωB97M-V": {"on_each_member's_sign": {"agree": 3, "disagree": 0}, "on_each_pair's_order": {"agree": 3, "disagree": 0}, "mean_difference": 0.0767, "mean_absolute_difference_as_percent_of_the_mean_size": 0.6, "mean_absolute_difference_in_changes_between_members_as_percent_of_their_mean_size": 7.7}}}, {"quantity": "the threshold at 0 K of dissociative attachment, with the electron on what remains, in eV", "methods_and_checks": ["A threshold is the least energy that an electron has to bring for the parts at rest, with no barrier or resonance calculated, and a negative one means that the step gives out energy. Single points in PySCF, in a triple-zeta basis with diffuse functions (quadruple zeta for CCSD(T)), on ωB97X-D3(BJ) structures, with a shared spin–orbit shift and, unless the value is vertical, zero-point energy. A member may never have been made. Each ion has the lowest form that any start reached. Other isomers weren't searched for, and may lie lower. Thresholds of attachment aren't checked against measurements."], "members": [{"member": "e⁻ + SiMeCl → SiMe⁻ + Cl", "ωB97M-V": 3.94, "PBE0-D3(BJ)": 3.59, "r²SCAN-D4": 3.51, "B2GP-PLYP-D3(BJ)": 3.73, "CCSD(T)": 3.66}, {"member": "e⁻ + SiHMeCl → SiHMe⁻ + Cl", "ωB97M-V": 3.06, "PBE0-D3(BJ)": 3.1, "r²SCAN-D4": 3.13, "B2GP-PLYP-D3(BJ)": 3.11, "CCSD(T)": 2.98}, {"member": "e⁻ + SiH2MeCl → SiH2Me⁻ + Cl", "ωB97M-V": 3.7, "PBE0-D3(BJ)": 3.69, "r²SCAN-D4": 3.72, "B2GP-PLYP-D3(BJ)": 3.75, "CCSD(T)": 3.65}], "agreement": {"margin": 0.05, "all methods": {"on_each_member's_sign": {"agree": 3, "disagree": 0}, "on_each_pair's_order": {"agree": 2, "disagree": 1}}, "PBE0-D3(BJ) against ωB97M-V": {"on_each_member's_sign": {"agree": 3, "disagree": 0}, "on_each_pair's_order": {"agree": 2, "disagree": 1}, "mean_difference": -0.107, "mean_absolute_difference_as_percent_of_the_mean_size": 3.7, "mean_absolute_difference_in_changes_between_members_as_percent_of_their_mean_size": 44.3}, "r²SCAN-D4 against ωB97M-V": {"on_each_member's_sign": {"agree": 3, "disagree": 0}, "on_each_pair's_order": {"agree": 2, "disagree": 1}, "mean_difference": -0.113, "mean_absolute_difference_as_percent_of_the_mean_size": 4.9, "mean_absolute_difference_in_changes_between_members_as_percent_of_their_mean_size": 56.8}, "B2GP-PLYP-D3(BJ) against ωB97M-V": {"on_each_member's_sign": {"agree": 3, "disagree": 0}, "on_each_pair's_order": {"agree": 2, "disagree": 0, "too_close_to_tell": 1}, "mean_difference": -0.0367, "mean_absolute_difference_as_percent_of_the_mean_size": 2.9, "mean_absolute_difference_in_changes_between_members_as_percent_of_their_mean_size": 29.5}, "CCSD(T) against ωB97M-V": {"on_each_member's_sign": {"agree": 3, "disagree": 0}, "on_each_pair's_order": {"agree": 2, "disagree": 0, "too_close_to_tell": 1}, "mean_difference": -0.137, "mean_absolute_difference_as_percent_of_the_mean_size": 3.8, "mean_absolute_difference_in_changes_between_members_as_percent_of_their_mean_size": 26.1}}}]}